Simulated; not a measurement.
{"formula": "Cd3(C4O4)2(OH)2", "space_group": "C2/m", "property": "orbital make-up of the electronic states", "method": {"name": "r²SCAN+rVV10, with Löwdin's projections of the states", "program": "our DFT code", "known_error": "In our tests on 61 crystals, our DFT code and VASP agreed within 0.05 eV on a centre and 1 point on a share nine times in ten, but another choice of orbitals often changes a share by 10 to 60% of itself, and typically moves a centre by 0.1 eV, or by 0.3 for an early metal's d and 0.7 for a metal's p."}, "notes": ["Our DFT code projects the states on free atoms' orbitals, made orthogonal by Löwdin's method, and our own script averages over energy, so counts and shares are approximate.", "A shell's centre is the mean energy of the middle 80% of its filled states, over all its element's atoms, and its marks are the means around their 10% and 90% points. Its count includes its share of the bonds, so a formally empty shell has one too.", "What a shell has below the lowest energy that is counted, as in the 2s bands of N, O and F, is left out, so its count can be short.", "In our tests against measurement (in arXiv:1505.05245 and arXiv:2007.11150), r²SCAN put the d states of Zn and Cd 1.6 to 3.2 eV too high.", "Energies are from the valence-band top, and states are counted down to −12 eV, or −17 for Cd 4d. A shell may have gaps between its marks, so its centre is a mean and needn't be a level. Weight in a distant band can pull a mark far out, and the centre too.", "The shares of the highest filled and the lowest empty state are means over any states that are degenerate with them. Those within 0.3 eV can differ, since a flatter band nearby can outweigh that state.", "The remaining notes are on the crystal's structure and ground state.", "The gap of an oxide of Zn, Cd, In or tetravalent Sn in r²SCAN+rVV10 is often half the real one."], "caution": "Some of these results are doubtful; see the notes after them.", "values": {"filled_shells": {"Cd 4d": {"electrons_per_atom": 9.9, "centre_eV": -7.26, "lower_mark_eV": -8.3, "upper_mark_eV": -5.3}, "H 1s": {"electrons_per_atom": 0.3, "centre_eV": -6.75, "lower_mark_eV": -8.5, "upper_mark_eV": -4.5}, "C 2p": {"electrons_per_atom": 2.2, "centre_eV": -6.24, "lower_mark_eV": -10.0, "upper_mark_eV": -1.4}, "O 2p": {"electrons_per_atom": 4.9, "centre_eV": -4.53, "lower_mark_eV": -8.5, "upper_mark_eV": -1.2}}, "shares_within_0.3_eV_of_the_valence_band_top_percent": {"O 2p": 70, "C 2p": 24, "Cd 4d": 2, "the rest": 5}, "shares_within_0.3_eV_of_the_conduction_band_bottom_percent": {"C 2p": 11, "O 2p": 5, "H 1s": 5, "the rest": 79}, "shares_of_the_highest_filled_state_percent": {"O 2p": 71, "C 2p": 21, "Cd 4d": 4, "the rest": 4}, "shares_of_the_lowest_empty_state_percent": {"C 2p": 8, "H 1s": 5, "O 2p": 3, "the rest": 83}}, "structure": {"cell": {"a": 13.026, "b": 7.18, "c": 12.684, "beta": 116.44}, "sites": [["Cd", "4e", 0.25, 0.25, 0], ["Cd", "4f", 0.25, 0.25, 0.5], ["Cd", "4i", 0.2092, 0, 0.2152], ["H", "4i", 0.0796, 0, 0.9678], ["H", "4i", 0.3658, 0, 0.4417], ["C", "4i", 0.3723, 0, 0.7353], ["C", "4i", 0.4748, 0, 0.1145], ["C", "8j", 0.0099, 0.103, 0.6363], ["C", "8j", 0.0537, 0.3562, 0.1848], ["C", "8j", 0.1243, 0.1013, 0.7355], ["O", "4i", 0.161, 0, 0.021], ["O", "4i", 0.2829, 0, 0.4078], ["O", "4i", 0.2844, 0, 0.6374], ["O", "4i", 0.3768, 0, 0.0277], ["O", "8j", 0.0544, 0.1837, 0.1756], ["O", "8j", 0.0579, 0.2297, 0.4189], ["O", "8j", 0.1914, 0.2272, 0.7989]], "relaxed_in": "r²SCAN+rVV10", "starting_structure": "a measured one from the Crystallography Open Database"}, "ground_state": {"method": "r²SCAN+rVV10", "program": "our DFT code", "energy_above_hull_meV_per_atom": 313, "magnetic_order": "none"}, "notes_on_the_results": {"notes": ["The rest of the states lies in shells that aren't named, such as most elements' outer s, or in no orbital, as between the atoms. At the conduction-band bottom it is so large that the named shells are a poor description. Most metals' empty p shells aren't projected on, so their neighbours' counts and shares take in part of that weight."]}, "run_times": {"this_property": ["Our DFT code, r²SCAN+rVV10 single point with density of states (46 atoms, 4×4×4 k-mesh, 9×9×9 k-mesh for the density of states): 3.1 min on 16 vCPUs (AMD EPYC)."]}}